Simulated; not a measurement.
{"formula": "K3Th2NpN6", "space_group": "C2/m", "property": "refractive index and optical absorption", "method": {"name": "r²SCAN by independent particles, moved to HSE06's gap, without excitons, local fields, phonons or spin–orbit coupling", "program": "dft", "known_error": "In our tests on 54 crystals with direct gaps over 1.2 eV, it missed the refractive index measured below the gap by 3% on average, while Abbe numbers were about a quarter too high, and absorption near the edge was often only half the measured."}, "notes": ["The onsets share the error of HSE06's gap. In our three tests on gaps that end in an empty f level, HSE06 without spin–orbit coupling lay 0 to 1.1 eV above the measured optical gap.", "Coordinates of k are in the reciprocal axes of the conventional cell.", "The remaining notes are on the crystal's structure and ground state.", "With spin–orbit coupling a gap in r²SCAN is usually too narrow, so it needn't be nearer the real one than the gap without."], "caution": "Some of these results are doubtful; see the notes after them.", "structure": {"cell": {"a": 6.278, "b": 10.882, "c": 6.748, "beta": 107.99}, "sites": [["K", "2a", 0, 0, 0], ["K", "4g", 0, 0.3393, 0], ["Th", "4h", 0, 0.1668, 0.5], ["Np", "2d", 0, 0.5, 0.5], ["N", "4i", 0.255, 0, 0.6641], ["N", "8j", 0.2041, 0.3505, 0.6652]], "relaxed_in": "r²SCAN", "starting_structure": "a calculated one from the Alexandria database"}, "values": {"refractive_index_at_long_wavelengths": 2.41, "electronic_permittivity": 5.79, "refractive_index_at_589_nm": 2.59, "refractive_index_at_589_nm_by_polarisation": {"perpendicular to the ab plane": 2.22, "along a": 2.75, "along b": 2.76}, "birefringence_at_long_wavelengths": 0.419, "birefringence_at_589_nm": 0.539, "abbe_number": null, "onset_of_direct_absorption_at_1_per_μm_eV": 2.61, "onset_above_band_gap_eV": 0.5, "onset_of_direct_absorption_at_10_per_μm_eV": 2.96, "direct_absorption_at_589_nm_per_μm": 0, "efficiency_of_an_ideal_solar_cell_0.5_μm_thick_by_direct_absorption_percent": 8.6}, "ground_state": {"method": "r²SCAN", "program": "dft", "energy_above_hull_meV_per_atom": 38, "magnetic_order": "none"}, "notes_on_the_results": {"notes": ["Every transition is moved up by 1.35 eV, which makes the least direct gap 2.17 eV, as in HSE06. The band gap in HSE06 is 2.12 eV, and without phonons nothing is absorbed between the two.", "The transition across r²SCAN's least direct gap, at the zone-boundary point k = (0, 0, 0.5), is forbidden or nearly so: its Kane energy 2|p|²/m is under 0.01 eV. No transition at that point up to 3.0 eV higher has a mean Kane energy of 1 eV.", "Direct absorption that is under 1 per μm, but can still matter in a thick piece, begins at the least direct gap of 2.17 eV.", "Some polarisation reaches 1 per μm at 2.60 eV, and at 2.78 eV all of them do, a spread of 0.18 eV. The first polarisation lies along a and the last nearly perpendicular to the ab plane, 80° apart. In between, the strongest absorption falls back to 1.4 per μm, at 2.77 eV.", "Up to 9 eV, the mean ε₂, smoothed by 0.1 eV, has peaks of 2.9 at 3.2 eV, 4.9 at 4.3 eV, 6.6 at 5.3 eV and 6.6 at 6.4 eV.", "The mean index rises by 0.2220 from 656 to 486 nm, for an Abbe number of 7.2, which doesn't count, since the crystal absorbs at or near those wavelengths.", "Sunlight (AM1.5G) offers 12.2 mA/cm² above the band gap of 2.12 eV, of which a film 500 nm thick on a mirror, with no reflection at its front, absorbs 5.2 by direct transitions. With only the radiative loss of a perfect absorber with that gap, a film's efficiency would be 8.6%. That is as uncertain as the absorption near the edge.", "The shift exceeds the gap that it corrects, so the strength of the absorption near the edge is uncertain. With an empty 5f shell, the real absorption can begin far under HSE06's gap. UO₃'s begins about 1 eV under it (Wei et al., Chem. Sci. 16, 6744, 2025), and uranyl salts absorb from 2.5 eV (Skrodzki et al., Sci. Rep. 8, 11629, 2018), though our HSE06 gives UO₂F₂ a gap of 5.0 eV. If p, d or f levels of Np form a band edge, spin–orbit coupling mixes them, which can brighten a weak or forbidden transition, though not one that parity forbids, and can shrink the spread between polarisations. r²SCAN misplaces the f levels of Np, so the transitions from or to them are unreliable.", "Spin–orbit coupling, which is left out, narrows the least direct gap by 0.32 eV, and may move the onsets by as much. The absorption at 589 nm could then be much stronger. A solar cell's efficiency could be far from this one.", "The remaining notes are on the crystal's structure and ground state.", "At its size, the gap in r²SCAN is typically 20 to 40% too narrow, by our tests, and can be under half the real one."]}, "run_times": {"this_property": ["HSE06 single point with band energies (12 atoms, 80 k-points, bands at 3 k-points): 2.7 min on 16 vCPUs (Intel Xeon).", "r²SCAN single point with independent-particle optics, 2 runs (12 atoms, 160 k-points): 66 s (1 k-point for the optics, 53 empty bands) and 15 min (80 empty bands, k·p interpolation between the k-points) on 4 vCPUs (Intel Xeon).", "Together these used 1.8 vCPU-hours."]}}